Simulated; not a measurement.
{"formula": "Ca2Ir3Al9", "space_group": "Cmcm", "property": "relaxed structure and formation energy", "method": {"name": "r²SCAN", "program": "dft", "known_error": "On alloys and other crystals with few anions or none in our tests, it missed measured formation enthalpies by 0.05 eV per atom and volumes by 1.5% on average. Its competing phases and elements may have used one too. Put on one zero, their energies agreed within 0.13 meV per atom in nine of ten, but about one magnetic run in fifty ended in another state."}, "notes": ["A learned potential took the relaxation's first steps, and DFT finished it. No distortion of lower symmetry was looked for, except any that an order of spins or orbitals brings, so the crystal may be unstable against one.", "The values with spin–orbit coupling rest on a further run, with no atom moved. All the others leave it out.", "The hull is built from a list of measured and predicted phases of these elements, in the same method. Most of those were relaxed by a learned potential and then loosely by DFT, which in a few left the potential's cell as it was.", "In our tests the cohesive energies of 22 transition metals missed by 0.4 eV per atom on average, and a compound carries its elements' errors in proportion.", "The states at the Fermi level are averaged over about 0.1 eV.", "A label such as Ir1 counts that element's sites, in the structure's order.", "The formation energy is relative to fcc Ca, fcc Ir and fcc Al.", "Our list of phases has no other structure of this formula, so none was compared."], "structure": {"cell": {"a": 12.945, "b": 7.586, "c": 9.606}, "sites": [["Ca", "8g", 0.161, 0.167, 0.25], ["Ir", "4a", 0, 0, 0], ["Ir", "8e", 0.3285, 0, 0], ["Al", "4c", 0, 0.8692, 0.25], ["Al", "8f", 0, 0.3345, 0.0438], ["Al", "8g", 0.1056, 0.5588, 0.25], ["Al", "16h", 0.1665, 0.1687, 0.5697]], "relaxed_in": "r²SCAN", "before_relaxation": {"source": "a measured one from the Crystallography Open Database", "space_group": "Cmcm", "cell": {"a": 12.955, "b": 7.583, "c": 9.617}, "sites": [["Ca", "8g", 0.1612, 0.167, 0.25], ["Ir", "4a", 0, 0, 0], ["Ir", "8e", 0.3288, 0, 0], ["Al", "4c", 0, 0.8705, 0.25], ["Al", "8f", 0, 0.3352, 0.0453], ["Al", "8g", 0.1062, 0.5591, 0.25], ["Al", "16h", 0.167, 0.168, 0.5696]]}}, "values": {"formation_energy_eV_per_atom": -0.805, "energy_above_hull_meV_per_atom": 0, "cohesive_energy_eV_per_atom": 4.94, "band_gap_eV": 0.0, "states_at_fermi_level_per_eV_per_atom": 0.33, "unenhanced_sommerfeld_coefficient_mJ_per_K2_per_mol_of_atoms": 0.77, "density_g_per_cm3": 6.33, "volume_Å3_per_atom": 16.85, "magnetic_order": "none", "formation_energy_with_spin_orbit_eV_per_atom": -0.799, "band_gap_with_spin_orbit_eV": 0.0, "states_at_fermi_level_with_spin_orbit_per_eV_per_atom": 0.34, "dimensions_of_bonding": 3, "is_polar": false, "nearest_neighbours_Å": {"Ir–Al": 2.55, "Ca–Al": 3.06}, "neighbours": {"Ca": "11 Al at 3.06 to 3.14 Å and 6 Ir (2 at 3.42, 2 at 3.47 and 2 at 3.49 Å)", "Ir1": "8 Al (2 at 2.57, 4 at 2.59 and 2 at 2.60 Å) and 4 Ca at 3.42 Å", "Ir2": "8 Al (2 at 2.55, 4 at 2.59 and 2 at 2.60 Å)", "Al1 and Al3": "2 Ir at 2.59 to 2.60 Å, 6 Al at 2.72 to 2.95 Å and 2 Ca at 3.06 to 3.13 Å", "Al2": "3 Ir (1 at 2.57 and 2 at 2.59 Å), 5 Al (1 at 2.65, 2 at 2.72 and 2 at 2.95 Å) and 2 Ca at 3.14 Å", "Al4": "3 Ir (1 at 2.55, 1 at 2.59 and 1 at 2.60 Å), 5 Al at 2.72 to 2.89 Å and 3 Ca (1 at 3.07, 1 at 3.08 and 1 at 3.09 Å)"}, "lowest_mixture_of_other_formulas": [{"formula": "CaIrAl4", "space_group": "Pmma", "share_of_atoms": 0.39, "formation_energy_eV_per_atom": -0.652, "structure_is_by_analogy": true}, {"formula": "Ca6Ir7Al16", "space_group": "Fm-3m", "share_of_atoms": 0.377, "formation_energy_eV_per_atom": -0.821, "structure_is_by_analogy": true}, {"formula": "IrAl3", "space_group": "P6_3/mmc", "share_of_atoms": 0.234, "formation_energy_eV_per_atom": -0.742, "structure_is_from": "the Materials Project"}], "energy_above_that_mixture_meV_per_atom": -68}, "measured": ["Measured at 293 K: a = 12.955 Å, b = 7.583 Å and c = 9.617 Å (Stegemann et al., Dalton Transactions, 2020; COD 7704166). The relaxed volume is 0.1% smaller. In the measured cell, the relaxed fractional coordinates put every atom within 0.02 Å of its measured place.", "Measured: volume 16.87 Å³/atom (293 K, diffraction)."], "notes_on_the_results": {"notes": ["The relaxed crystal is itself among the listed phases, and the Materials Project or the COD lists a sample in its space group.", "No lower state came from starting with parallel or opposed spins."]}, "run_times": {"relaxation_and_ground_state": ["The learned potential PET-MAD, first guess at the structure, which DFT may not use (28 atoms): 13 s on 4 vCPUs (AMD EPYC).", "r²SCAN single point (28 atoms, 3×3×3 k-mesh, spin-polarised): 35 s on 4 vCPUs (AMD EPYC).", "r²SCAN single point, 11 runs: from 5 s (28 atoms, 72 k-points, light settings) to 24 s (28 atoms, 72 k-points, spin-polarised, light settings) on 16 vCPUs (AMD EPYC), summing to 3.0 min.", "r²SCAN relaxation (28 atoms, 96 k-points, 5 steps): 18 s on 16 vCPUs (AMD EPYC).", "r²SCAN single point with band energies (28 atoms, 96 k-points, bands at 106 k-points): 30 s on 16 vCPUs (AMD EPYC).", "r²SCAN single point with density of states (28 atoms, 48 k-points, 384-point k-mesh for the density of states): 48 s on 16 vCPUs (Intel Xeon).", "r²SCAN+SOC single point with density of states (28 atoms, 48 k-points, 384-point k-mesh for the density of states): 69 s on 16 vCPUs (AMD EPYC).", "Together these used 95 vCPU-minutes."]}}